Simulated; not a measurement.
{"formula": "PbBi6O4(PO4)4", "space_group": "P-1", "property": "orbital make-up of the electronic states", "method": {"name": "r²SCAN, with Löwdin's projections of the states", "program": "our DFT code", "known_error": "In our tests on 61 crystals, our DFT code and VASP agreed within 0.05 eV on a centre and 1 point on a share nine times in ten, but another choice of orbitals often changes a share by 10 to 60% of itself, and typically moves a centre by 0.1 eV, or by 0.3 for an early metal's d and 0.7 for a metal's p."}, "notes": ["Our DFT code projects the states on free atoms' orbitals, made orthogonal by Löwdin's method, and our own script averages over energy, so counts and shares are approximate.", "A shell's centre is the mean energy of the middle 80% of its filled states, over all its element's atoms, and its marks are the means around their 10% and 90% points. Its count includes its share of the bonds, so a formally empty shell has one too.", "What a shell has below the lowest energy that is counted, as in the 2s bands of N, O and F, is left out, so its count can be short.", "Energies are from the valence-band top, and states are counted down to −12 eV, or −17 for Pb 6s and Bi 6s. A shell may have gaps between its marks, so its centre is a mean and needn't be a level. Weight in a distant band can pull a mark far out, and the centre too.", "The shares of the highest filled and the lowest empty state are means over any states that are degenerate with them. Those within 0.3 eV can differ, since a flatter band nearby can outweigh that state.", "The rest of the states lies in shells that aren't named, such as most elements' outer s, or in no orbital, as between the atoms.", "These states are calculated without spin–orbit coupling, which would split Bi 6p and Pb 6p.", "The remaining notes are on the crystal's structure and ground state.", "With spin–orbit coupling a gap in r²SCAN is usually too narrow, so it needn't be nearer the real one than the gap without."], "values": {"filled_shells": {"Pb 6s": {"electrons_per_atom": 1.9, "centre_eV": -4.67, "lower_mark_eV": -7.4, "upper_mark_eV": -0.2}, "Pb 6p": {"electrons_per_atom": 0.8, "centre_eV": -3.3, "lower_mark_eV": -5.9, "upper_mark_eV": -1.6}, "Bi 6s": {"electrons_per_atom": 1.8, "centre_eV": -7.89, "lower_mark_eV": -10.1, "upper_mark_eV": -0.9}, "Bi 6p": {"electrons_per_atom": 1.3, "centre_eV": -3.7, "lower_mark_eV": -6.5, "upper_mark_eV": -1.1}, "P 3p": {"electrons_per_atom": 1.0, "centre_eV": -5.06, "lower_mark_eV": -6.2, "upper_mark_eV": -2.8}, "O 2p": {"electrons_per_atom": 5.0, "centre_eV": -2.72, "lower_mark_eV": -6.3, "upper_mark_eV": -0.6}}, "shares_within_0.3_eV_of_the_valence_band_top_percent": {"O 2p": 79, "Bi 6s": 9, "Pb 6s": 6, "Bi 6p": 3, "the rest": 2}, "shares_within_0.3_eV_of_the_conduction_band_bottom_percent": {"Bi 6p": 65, "O 2p": 11, "Pb 6p": 4, "Bi 6s": 2, "P 3p": 1, "the rest": 16}, "shares_of_the_highest_filled_state_percent": {"O 2p": 77, "Pb 6s": 9, "Bi 6s": 9, "Bi 6p": 2, "the rest": 2}, "shares_of_the_lowest_empty_state_percent": {"Bi 6p": 64, "O 2p": 10, "Pb 6p": 6, "Bi 6s": 2, "P 3p": 1, "the rest": 17}}, "structure": {"cell": {"a": 6.999, "b": 7.636, "c": 9.217, "alpha": 107.31, "beta": 93.13, "gamma": 112}, "sites": [["Pb", "1a", 0, 0, 0], ["Bi", "2i", 0.1952, 0.6944, 0.6726], ["Bi", "2i", 0.3307, 0.124, 0.5088], ["Bi", "2i", 0.4378, 0.7904, 0.085], ["P", "2i", 0.0473, 0.2691, 0.7566], ["P", "2i", 0.3478, 0.4016, 0.259], ["O", "2i", 0.0458, 0.7874, 0.4157], ["O", "2i", 0.1258, 0.827, 0.1593], ["O", "2i", 0.1319, 0.2673, 0.2812], ["O", "2i", 0.1484, 0.5002, 0.8328], ["O", "2i", 0.2113, 0.178, 0.7589], ["O", "2i", 0.3266, 0.9043, 0.9], ["O", "2i", 0.3564, 0.332, 0.0857], ["O", "2i", 0.3778, 0.6232, 0.3164], ["O", "2i", 0.4437, 0.9697, 0.6339], ["O", "2i", 0.4805, 0.6219, 0.6455]], "relaxed_in": "r²SCAN", "starting_structure": "a measured one from the Crystallography Open Database"}, "ground_state": {"method": "r²SCAN", "program": "our DFT code", "energy_above_hull_meV_per_atom": 0, "magnetic_order": "none"}, "notes_on_the_results": {"notes": ["The remaining notes are on the crystal's structure and ground state.", "Without spin–orbit coupling, a wide gap in r²SCAN of an oxide of Bi is typically within about 10% of the measured edge of absorption."]}, "run_times": {"this_property": ["Our DFT code, r²SCAN single point with density of states (31 atoms, 48 k-points, 567-point k-mesh for the density of states): 1.9 min on 16 vCPUs (AMD EPYC)."]}}